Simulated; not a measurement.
{"formula": "WFeB", "space_group": "Pnma", "property": "dilute substitutional solute", "of": {"solute": "O", "on_the_site_of": "B"}, "method": {"name": "r²SCAN supercell, relaxed in a fixed cell and corrected for its strain", "program": "dft", "known_error": "In pure non-magnetic metals, plain r²SCAN missed 22 measured heats of solution by 0.13 eV on average and up to 0.5, 32 changes of volume by 0.6 Å³ and up to 3.8, with transition metals' the worst, and 18 bindings with a vacancy by 0.07 eV and up to 0.2, and all three heats at saturation were 0.3 to 0.7 eV too high; no compound was checked; no magnet was checked in this functional."}, "notes": ["One atom of O took the place of one of B in an antiferromagnetic supercell of 72 atoms that repeats every 9.4 Å, and the atoms were relaxed in the fixed cell.", "The values leave out spin–orbit coupling.", "The remaining notes are on the crystal's structure and ground state.", "r²SCAN puts the magnetic metals Cr, Fe and Co too low in energy beside many of their compounds, so one that has been made can seem unstable, most of all where that element is among its competing phases.", "r²SCAN can give a metal moments that are too large, or that the real one lacks, and can choose the wrong order."], "structure": {"cell": {"a": 5.798, "b": 3.145, "c": 6.884}, "sites": [["W", "4c", 0.0321, 0.25, 0.1695], ["Fe", "4c", 0.1398, 0.25, 0.5589], ["B", "4c", 0.2624, 0.25, 0.865]], "relaxed_in": "r²SCAN", "starting_structure": "a calculated one from the Materials Project"}, "values": {"replaces": "B", "heat_of_solution_from_its_element_eV": 0.6, "chemical_potential_of_the_replaced_atom_for_that_heat_from_its_element_eV": -0.95, "heat_of_solution_at_saturation_eV": 4.21, "change_of_volume_Å3_per_solute_atom": 3.8}, "ground_state": {"method": "r²SCAN", "program": "dft", "energy_above_hull_meV_per_atom": 14, "magnetic_order": "antiferromagnetic"}, "notes_on_the_results": {"notes": ["Its heat of solution on B is 0.60 eV, counted from O₂ molecules. That is for the growth of the host that favours the solute most, with a chemical potential, counted from the element at 0 K, of −0.95 eV for B, in equilibrium with elemental Fe, elemental W and solid W₂FeB₂ from the Materials Project. At saturation the heat on B is 4.21 eV, with chemical potentials, counted from the elements at 0 K, of −3.61 eV for O and −0.95 eV for B, in equilibrium with elemental Fe, elemental W, solid W₂FeB₂ from the Materials Project and solid B₂O₃ from the Materials Project. The higher the heat at saturation, the less dissolves there. The other elements' sites weren't calculated, and may be cheaper.", "Relaxing moves the nearest atoms: 4 Fe by 0.02 Å outwards on average; 5 W by 0.08 Å outwards on average. The O ends 0.62 Å off the site, and as nearest neighbours has 2 Fe at 1.94 to 2.15 Å and 2 W at 2.06 Å. By the cell's stress and the host's bulk modulus, each atom of O would swell the crystal by 3.8 Å³, or 36% of a mean atom's volume. For the fixed cell's strain, 0.01 eV has been taken off its energy there. The O itself has next to no moment. The cell has a net moment of 0.59 μB.", "No site between the atoms was calculated. The cell was relaxed again after the O had been pushed 0.3 Å off its place, so that no symmetry could hold it. That gained no more than 0.02 eV. A lower form may still have been missed. Zero-point motion and the entropy of vibrations are left out."]}, "run_times": {"this_property": ["Choice of a supercell: 2 s on 16 vCPUs (AMD EPYC).", "r²SCAN single point (12 atoms, 1,296 k-points, spin-polarised): 5 s on one H100 GPU.", "r²SCAN single point, 3 runs (spin-polarised): from 57 s (12 atoms, 1,296 k-points) to 22 min (72 atoms, 6×6×6 k-mesh) on 16 vCPUs, summing to 24 min.", "r²SCAN relaxation in a fixed cell, 3 runs (72 atoms, 24 k-points, spin-polarised): from 2.0 min (4 steps) to 4.7 min (9 steps) on 16 vCPUs, summing to 11 min.", "Together these used 9.3 vCPU-hours and 5 s of an H100.", "Its runs, timed or not, include those on the perfect crystal, but not any shared ones behind its elements' energies and its competing phases."]}}